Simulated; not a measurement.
{"formula": "TlPTeO5", "space_group": "P-1", "property": "spin–orbit splittings at the band edges", "method": {"name": "r²SCAN with spin–orbit coupling", "program": "dft", "known_error": "In our tests on 11 semiconductors with no atom heavier than tellurium, r²SCAN's split-off energies were typically 5% under the measured ones (in Carrier and Wei, arXiv:cond-mat/0403409), while its gaps are usually too narrow, and its spin splittings have had only one test against measurement (Sakano et al., arXiv:1205.3005)."}, "notes": ["The bands, and so the gap, were made self-consistent with spin–orbit coupling, with no atom moved.", "The crystal has an inversion, which with time reversal keeps every level twofold, so no band's spins are split.", "Coordinates of k are in the reciprocal axes of the conventional cell.", "The remaining notes are on the crystal's structure and ground state.", "The gap in r²SCAN is typically 20 to 30% too narrow, by our tests."], "structure": {"cell": {"a": 6.541, "b": 6.898, "c": 7.413, "alpha": 115.97, "beta": 101.5, "gamma": 106.4}, "sites": [["Tl", "2i", 0.1489, 0.3199, 0.332], ["P", "2i", 0.1453, 0.3304, 0.8179], ["Te", "2i", 0.433, 0.8506, 0.245], ["O", "2i", 0.0912, 0.8155, 0.1949], ["O", "2i", 0.1424, 0.4873, 0.7274], ["O", "2i", 0.2366, 0.1434, 0.7039], ["O", "2i", 0.3037, 0.4838, 0.0655], ["O", "2i", 0.4343, 0.8003, 0.4775]], "relaxed_in": "r²SCAN", "starting_structure": "a guess, made by putting other elements into another crystal's structure, and relaxing or resizing it with learned potentials"}, "values": {"r²SCAN_gap_without_the_coupling_eV": 3.92, "r²SCAN_gap_with_the_coupling_eV": 3.85, "valence_top_at": "near k = (0.1, 0.31, −0.44)", "conduction_bottom_at": "zone-boundary point k = (0.5, 0, −0.5)", "valence_spin_splitting_meV": 0, "valence_spin_splitting_coefficient_α_eV_Å": 0, "conduction_spin_splitting_meV": 0, "conduction_spin_splitting_coefficient_α_eV_Å": 0}, "ground_state": {"method": "r²SCAN", "program": "dft", "energy_above_hull_meV_per_atom": 0, "magnetic_order": "none"}, "notes_on_the_results": {"notes": ["Without the coupling, neither edge is a threefold level that lies clear of the other bands, so no split-off energy is given."]}, "run_times": {"this_property": ["r²SCAN+SOC single point with band energies (16 atoms, 36 k-points, with a search for the band edges over many further k-points): 30 s on 16 vCPUs (Intel Xeon)."]}}